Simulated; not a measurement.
{"material": "Pm-3m HoTl(100) on Fm-3m Pd(100)", "family": "joints between two conductors", "design": {"substrate": "Pd", "film": "HoTl", "fit": 1}, "method": "One abrupt interface between two stoichiometric slabs in vacuum, at 0 K, with the film strained to the substrate. Indices are on the axes of each space group's standard setting. Each crystal was relaxed beforehand in r²SCAN+rVV10 in VASP. The learned potential PET-MAD ranked its faces and endings, and with D3 chose the arrangement, and but for magnetic metals and some other magnets set the film's thinning and inner displacements and each slab's far face, which DFT holds as they are. r²SCAN+rVV10 in our DFT code (PAW, 480 eV, dipole correction) relaxed up to 6 Å on each side of the interface, and the same atoms of each slab alone, for up to three pairs of endings. The values are those of the pair with the highest work of separation less the cost of its two cuts, which is the potential's less what the bare slabs gain in DFT.", "check_against_measurements": {"summary": "The works were compared with published values for 30 pairs. The 6 pairs of solid elements, whose values rest on estimated surface energies, were 0.27 J/m² off (root mean square), but the 24 of a metal on a carbide, nitride or boride, mostly measured as liquid drops and then raised by 28% (the median by which the solid metals' calculated surface energies exceed their liquids' measured surface tensions), were 1.3 J/m² too high on average, and their differences hardly beat predicting none (1.15 against 1.26 J/m²). The work functions of 41 faces, nearly all of elements, were 0.31 eV off, and 0.11 eV too low on average. Works between other compounds, and the distance, are unchecked. About a fifth of the library was added after this comparison: most of its magnets, ordered alloys and semimetals, every crystal of over 24 atoms, and those with Pr, Nd or a noble gas.", "properties": {"work of separation": {"bar": "missed, with an error in a change of 1.18 J/m², against a bar of 0.45 and 1.44 for predicting no change", "least_change_taken_as_resolved": "1.45 J/m²"}, "contact potential": {"bar": "missed, with an error in a change of 0.41 eV, against a bar of 0.30 and 0.82 for predicting no change", "least_change_taken_as_resolved": "0.45 eV"}}}, "known_limit": "Where our DFT code holds a lanthanide's 4f shell in the core, it uses pslibrary's PAW files with an added f projector. That projector was set by agreement with VASP, so a repeat in VASP isn't wholly independent.", "warnings": ["The 4f electrons of Ho are held in the core, as for a trivalent atom, by pslibrary's PAW files with an added f projector that was set by agreement with VASP.", "Nothing tests how far the two crystals would react in time, or whether this interface could be grown. Other faces, endings or oxygen contents can give very different values."], "substrate": {"formula": "Pd", "space_group": "Fm-3m", "lattice_lengths_A": [3.897, 3.897, 3.897], "face": "(100)", "cells_in_the_ending": 1, "outer_planes_before_relaxing": "Pd, Pd at 1.9 Å", "bare_work_function_eV": 5.17}, "film": {"formula": "HoTl", "space_group": "Pm-3m", "lattice_lengths_A": [3.731, 3.731, 3.731], "face": "(100)", "cells_in_the_ending": 1, "outer_planes_before_relaxing": "Ho, Tl at 1.9 Å", "on_the_relaxed_bare_face": "each element's outermost atom lies at a depth of 0.0 Å for Ho and 1.7 Å for Tl", "note": "The lattice lengths are the unstrained crystal's, and the bare levels the strained film's.", "bare_work_function_eV": 3.53}, "fit": "5 cells of HoTl(100) on 9 of Pd(100), with [02-1] along [011], in 68.3 Å² and 94 atoms; the film is strained by −0.9% and −0.9% in the plane and +2.0% along its normal", "values": {"work_of_separation_J_per_m2": 4.75, "shortest_distance_across_A": 2.41, "contact_potential_eV": -1.64}, "standard_errors": {}, "definitions": {"work_of_separation_J_per_m2": "The energy to part the interface into two relaxed slabs, with the film still strained.", "shortest_distance_across_A": "The shortest distance between an atom of the substrate and one of the film.", "contact_potential_eV": "The film's work function less the substrate's, on the bare faces that join."}, "search": ["the learned potential PET-MAD, with D3's dispersion, relaxed 32 placings of 2 pairs of endings, and has a work of separation of 4.62 J/m² for this one", "HoTl ends, before relaxing and in one cell of its face, in Ho, Tl at 1.9 Å", "the potential has no spin, and was given Y in place of Ho"], "other_endings": [], "bonding": "shortest distance across 2.41 Å (Ho–Pd, the film's atom first); contacts within 1.17 times their covalent radii and 0.7 Å of both atoms' shortest: Ho–Pd 24.9 per nm² at 2.41–3.11 Å", "structure": {"cell_A": [[8.267, 0.0, 0.0], [0.0, 8.267, 0.0], [0.0, 0.0, 38.4]], "symbols": "Pd Pd Pd Pd Pd Pd Pd Pd Pd Pd Pd Pd Pd Pd Pd Pd Pd Pd Pd Pd Pd Pd Pd Pd Pd Pd Pd Pd Pd Pd Pd Pd Pd Pd Pd Pd Pd Pd Pd Pd Pd Pd Pd Pd Pd Pd Pd Pd Pd Pd Pd Pd Pd Pd Tl Ho Tl Ho Tl Ho Tl Ho Tl Ho Tl Ho Tl Ho Tl Ho Tl Ho Tl Ho Tl Ho Tl Ho Tl Ho Tl Ho Tl Ho Tl Ho Tl Ho Tl Ho Tl Ho Tl Ho", "substrate_atoms": 54, "positions_from_the_learned_potential_A": [[1.38, 1.38, 6.55], [0.0, 0.0, 8.47], [1.38, 1.38, 10.4], [0.0, 0.0, 12.35], [1.41, 1.43, 14.25], [0.01, 8.26, 15.91], [1.38, 4.13, 6.55], [0.0, 2.76, 8.47], [1.38, 4.13, 10.4], [8.26, 2.76, 12.33], [1.33, 4.17, 14.32], [0.03, 2.69, 16.44], [1.38, 6.89, 6.55], [0.0, 5.51, 8.47], [1.38, 6.89, 10.4], [0.01, 5.51, 12.33], [1.44, 6.86, 14.25], [8.24, 5.57, 16.42], [4.14, 1.38, 6.55], [2.76, 0.0, 8.47], [4.14, 1.38, 10.4], [2.76, 0.01, 12.33], [4.1, 1.33, 14.33], [2.7, 8.24, 16.43], [4.14, 4.13, 6.55], [2.76, 2.76, 8.47], [4.14, 4.13, 10.4], [2.76, 2.77, 12.34], [4.14, 4.13, 14.28], [2.69, 2.86, 16.24], [4.14, 6.89, 6.55], [2.76, 5.51, 8.47], [4.14, 6.89, 10.4], [2.77, 5.51, 12.34], [4.18, 6.94, 14.33], [2.87, 5.58, 16.24], [6.89, 1.38, 6.55], [5.51, 0.0, 8.47], [6.89, 1.38, 10.4], [5.51, 8.26, 12.33], [6.84, 1.41, 14.25], [5.58, 0.03, 16.43], [6.89, 4.13, 6.55], [5.51, 2.76, 8.47], [6.89, 4.13, 10.4], [5.5, 2.75, 12.34], [6.93, 4.09, 14.33], [5.41, 2.69, 16.24], [6.89, 6.89, 6.55], [5.51, 5.51, 8.47], [6.89, 6.89, 10.4], [5.51, 5.49, 12.34], [6.86, 6.83, 14.25], [5.58, 5.4, 16.24], [4.13, 4.16, 31.85], [4.96, 6.64, 30.08], [4.13, 4.17, 28.2], [4.96, 6.64, 26.23], [4.13, 4.16, 24.33], [4.93, 6.64, 22.31], [4.12, 4.15, 20.37], [4.66, 6.65, 18.31], [5.78, 0.85, 31.85], [6.61, 3.33, 30.08], [5.79, 0.86, 28.2], [6.61, 3.34, 26.23], [5.78, 0.85, 24.33], [6.62, 3.35, 22.31], [5.88, 0.85, 20.38], [6.64, 3.61, 18.32], [0.82, 2.5, 31.85], [1.65, 4.99, 30.08], [0.83, 2.51, 28.2], [1.65, 4.99, 26.23], [0.82, 2.51, 24.33], [1.64, 4.96, 22.31], [0.84, 2.4, 20.37], [1.62, 4.68, 18.31], [2.48, 7.46, 31.85], [3.3, 1.68, 30.08], [2.48, 7.47, 28.2], [3.3, 1.68, 26.23], [2.48, 7.47, 24.33], [3.32, 1.66, 22.31], [2.37, 7.45, 20.37], [3.6, 1.64, 18.31], [7.44, 5.81, 31.85], [8.26, 0.03, 30.08], [7.44, 5.82, 28.2], [8.26, 0.03, 26.23], [7.44, 5.82, 24.33], [8.26, 0.02, 22.43], [7.44, 5.9, 20.38], [8.25, 0.03, 18.36]], "relaxed_positions_A": [[1.38, 1.38, 6.55], [0.0, 0.0, 8.47], [1.38, 1.38, 10.4], [0.0, 0.0, 12.36], [1.41, 1.44, 14.27], [0.0, 8.27, 15.95], [1.38, 4.13, 6.55], [0.0, 2.76, 8.47], [1.38, 4.13, 10.4], [8.26, 2.76, 12.33], [1.33, 4.17, 14.35], [0.01, 2.68, 16.5], [1.38, 6.89, 6.55], [0.0, 5.51, 8.47], [1.38, 6.89, 10.4], [0.01, 5.51, 12.33], [1.44, 6.86, 14.27], [8.26, 5.58, 16.49], [4.14, 1.38, 6.55], [2.76, 0.0, 8.47], [4.14, 1.38, 10.4], [2.76, 0.01, 12.33], [4.09, 1.33, 14.35], [2.69, 8.26, 16.5], [4.14, 4.13, 6.55], [2.76, 2.76, 8.47], [4.14, 4.13, 10.4], [2.76, 2.77, 12.35], [4.14, 4.14, 14.29], [2.68, 2.87, 16.29], [4.14, 6.89, 6.55], [2.76, 5.51, 8.47], [4.14, 6.89, 10.4], [2.77, 5.51, 12.35], [4.18, 6.94, 14.35], [2.87, 5.59, 16.29], [6.89, 1.38, 6.55], [5.51, 0.0, 8.47], [6.89, 1.38, 10.4], [5.51, 8.26, 12.33], [6.83, 1.41, 14.27], [5.58, 0.01, 16.49], [6.89, 4.13, 6.55], [5.51, 2.76, 8.47], [6.89, 4.13, 10.4], [5.5, 2.76, 12.35], [6.94, 4.09, 14.35], [5.4, 2.68, 16.29], [6.89, 6.89, 6.55], [5.51, 5.51, 8.47], [6.89, 6.89, 10.4], [5.51, 5.5, 12.35], [6.86, 6.83, 14.27], [5.59, 5.41, 16.29], [4.13, 4.14, 31.67], [4.96, 6.63, 29.91], [4.13, 4.15, 28.03], [4.95, 6.63, 26.06], [4.13, 4.15, 24.15], [4.94, 6.65, 22.2], [4.13, 4.15, 20.4], [4.61, 6.64, 18.31], [5.78, 0.84, 31.67], [6.61, 3.32, 29.91], [5.79, 0.85, 28.03], [6.61, 3.32, 26.06], [5.78, 0.84, 24.15], [6.63, 3.33, 22.2], [5.87, 0.84, 20.39], [6.63, 3.67, 18.31], [0.82, 2.49, 31.67], [1.65, 4.97, 29.91], [0.82, 2.5, 28.03], [1.65, 4.98, 26.06], [0.82, 2.5, 24.15], [1.63, 4.97, 22.2], [0.82, 2.4, 20.38], [1.63, 4.62, 18.31], [2.48, 7.45, 31.67], [3.3, 1.67, 29.91], [2.48, 7.46, 28.03], [3.3, 1.67, 26.06], [2.47, 7.46, 24.15], [3.31, 1.65, 22.2], [2.38, 7.46, 20.37], [3.66, 1.64, 18.31], [7.44, 5.8, 31.67], [8.26, 0.01, 29.91], [7.44, 5.81, 28.03], [8.26, 0.02, 26.06], [7.43, 5.8, 24.15], [8.26, 0.02, 22.32], [7.44, 5.9, 20.38], [8.25, 0.03, 18.36]], "largest_force_eV_per_A": 0.024}, "run_times": ["structure search with the learned potential PET-MAD and D3 (94 atoms): 162 s on 16 vCPUs (Intel Xeon).", "r²SCAN+rVV10 relaxation of a slab in our DFT code, 3 runs (40 to 94 atoms): 26 to 197 s each on 16 vCPUs (Intel Xeon).", "r²SCAN+rVV10 single point of a slab in our DFT code, 3 runs (40 to 94 atoms): 80 to 485 s each on 16 vCPUs (Intel Xeon)."]}